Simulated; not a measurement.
{"fragment": "CH3CH2I", "formula": "C2H5I", "covered_by": "CO*, 8 in the cell, or 7.8 a nm²", "face": "Ir(111)", "about": "Part of a network of reactions for the thermal atomic layer deposition of Ir on itself. The slab was cut from the crystal at rev-vdW-DF2's lattice (a = 3.859 Å), and is 11.1 Å thick, with its lowest 67% of atoms held. In rev-vdW-DF2's tests of this slab with Cl, CO and an adatom, a finer k-mesh than the energies' moved an energy of adsorption by up to 0.02 eV (1.0%), a wider cell (where the site was the same) by 0.05 eV (2.3%), and more held layers by 0.06 eV (2.9%), where the percentages are of those energies' mean size.", "method": "Plane-wave PAW DFT in our DFT code. rev-vdW-DF2 made the structures and vibrations, from starts that learned potentials proposed, and r²SCAN+rVV10, optB88-vdW and RPBE are single points on those structures. optB88-vdW is close kin to rev-vdW-DF2, so their agreement shows little. RPBE has no dispersion, so it binds large fragments too weakly, to the slab and to each other. A star marks what is adsorbed. Energies are electronic, with no zero-point energy unless they say so. PET-MAD ran with D3 dispersion. The slab is Ir96, with its lowest 64 atoms held, in a cell of 1.03 nm² by 30 Å, with a dipole correction. Its k-mesh is 2×2 shifted for structures and 3×3 shifted for energies, which are extrapolated from a Gaussian smearing of 0.2 eV. Each energy had a search for lower electronic states. rev-vdW-DF2's also tested for a magnet, and the other methods have spin only where it found one. In a bond or a structure the slab's atoms are marked (s) and the layer's (l), and z is from the slab's highest atom under the layer alone. Atoms count as bonded within 1.22 times the sum of their covalent radii plus 0.1 Å, and hollows of different stacking aren't told apart. Wavenumbers are with the slab held still, so by the reduced mass the stretch of a bond to one of its atoms is too low, by up to about half where that atom is much the lighter. The layer is held still too, so the stretch of a heavy atom's bond to one of its light atoms can be several times too low. The layer's copies are spectators, and whatever the equation names is added to them. Every structure has that same count, which stay whole on the slab but are arranged anew, and its energy is taken against the layer alone, as its own search arranged it, which needn't be the lowest way. What is added can squeeze the spectators into the rest of a small cell, which can cost more than on a wide face at this coverage. Only a metal atom that is added, bare or in a complex, may bond to spectators, and not if one of its ligands is their like. Any other bond to one counts as another species, and so as another step. Whether such a layer would form, or last at a process's temperature, isn't tested here.", "the_layer_alone_in_rev-vdW-DF2": {"copies_by_their_bonds": {"C to 1 Ir": 8}}, "known_errors": ["Against 9 binding energies of H, O and small molecules on Ru, Rh and Ir, derived from measurements, the mean absolute error was 0.33 eV (29% of the mean size) in rev-vdW-DF2, 0.49 (43%) in r²SCAN+rVV10, 0.33 (29%) in optB88-vdW and 0.29 (25%) in RPBE. In rev-vdW-DF2, all of them were too strong. RPBE's error is mostly that of NH₃ and two alkanes, which it binds too weakly or not at all. In rev-vdW-DF2, 7 differences between them of over 0.2 eV (0.61 on average) were 25% off, and 100% had the right sign. So rev-vdW-DF2 missed our pass mark (0.2 eV and 25%, with differences under 50% off and 85% right in sign). Trends between faces are barely tested. No measured case had a halogen, a precursor or a large ligand, or was on Mo or a compound.", "That check is of clean faces. Among spectators only two values were checked, water's binding among O on Ru and CO's barrier to burning among O on Rh (with 0.44 of a layer, against the measured 0.5), and the mean absolute error was 0.18 eV (20% of the mean size) in rev-vdW-DF2, 0.33 (37%) in r²SCAN+rVV10, 0.18 (21%) in optB88-vdW and 0.27 (30%) in RPBE. These are too few for a pass.", "A lower arrangement may exist. A fragment that is no step's reactant has seldom had such a start.", "Of 161 random states and tops on covered faces, a search twice as long from another seed found one lower by over 0.1 eV for 29 (18%), by 1.12 eV at most, and only a higher one for 25. It found one for 1 of the 2 that had none.", "In 14 random cases with no spin in the narrower cells, VASP's r²SCAN+rVV10 gave the saddles' heights over their two ends within 0.008 eV of this program's on average (1.0% of their mean size), and 0.04 eV at worst."], "search": "The learned potential PET-MAD relaxed 72 starts, and then 32 changes to the lowest. Another learned potential relaxed the lowest again. DFT relaxed 5 of the proposed structures.", "reaction": "CH3CH2I(g) → CH3CH2I*", "its_energy_eV": {"covered": {"rev-vdW-DF2": -0.81, "r²SCAN+rVV10": -1.05, "optB88-vdW": -0.83, "RPBE": 0.6, "range": "1.65 eV, 201% of their mean size (0.24 eV without RPBE)", "signs": "differ, but only by RPBE's"}, "clean": {"rev-vdW-DF2": -1.17, "r²SCAN+rVV10": -1.42, "optB88-vdW": -1.13, "RPBE": -0.15}}, "rise_from_the_clean_face_eV": {"rev-vdW-DF2": 0.36, "r²SCAN+rVV10": 0.37, "optB88-vdW": 0.3, "RPBE": 0.75, "range": "0.45 eV, 101% of their mean size (0.07 eV without RPBE)", "signs": "agree"}, "in_rev-vdW-DF2": {"bonded": "I to 2 Ir", "bonded_on_the_clean_face": "I to 3 Ir", "bonds_to_the_slab_Å": {"I8–Ir(s)": [2.72, 2.99]}, "own_bonds_Å": {"C1–H2": 1.1, "C1–H3": 1.1, "C1–H4": 1.1, "C1–C5": 1.5, "C5–H6": 1.09, "C5–H7": 1.09, "C5–I8": 2.24}, "bader_charge_e": 0.41, "bader_charges_e": {"C1": 0.03, "H2": 0.03, "H3": 0.04, "H4": 0.02, "C5": -0.12, "H6": 0.08, "H7": 0.07, "I8": 0.26}, "work_function_eV": {"the_layer_alone": 6.23, "with_it": 5.19}, "wavenumbers_cm-1": "47 51 60 61 97 163 225 242 418 739 922 929 1036 1150 1208 1359 1412 1428 1441 2935 2998 3032 3033 3112", "to_the_nearest_spectators_Å": ["H6–O(l) 2.39", "C5–O(l) 3.04", "H7–O(l) 3.47"], "structure_Å": "C1 0.00 0.00 5.02; H2 0.77 0.77 5.13; H3 0.28 -0.85 5.67; H4 -0.96 0.39 5.39; C5 -0.10 -0.52 3.62; H6 -0.89 -1.25 3.45; H7 0.85 -0.85 3.18; I8 -0.68 1.17 2.26; Ir(s) 0.41 0.80 -0.21; Ir(s) -2.28 0.80 -0.24; O(l) -3.16 -1.82 2.94; O(l) 0.58 -3.41 2.95; O(l) 4.13 -1.97 2.94"}, "run_times": ["a search for a fragment's layers with the learned potential PET-MAD (136 atoms): 3,047 s on 16 vCPUs (AMD EPYC).", "anneals by molecular dynamics, and relaxations with a learned potential, and not DFT (112 atoms): 83 s on one shared H100.", "relaxations with a learned potential, and not DFT, 2 runs (112 to 120 atoms): 1 to 2 s each on one shared H100.", "rev-vdW-DF2 relaxation of a slab in our DFT code, 10 runs (112 to 120 atoms): 79 to 530 s each on 16 vCPUs (AMD EPYC, Intel Xeon).", "rev-vdW-DF2 single point on a slab in our DFT code, with a search for lower electronic states, 4 runs (112 to 120 atoms): 76 to 1,524 s each on 16 vCPUs (AMD EPYC, Intel Xeon).", "a search for a fragment's poses with the learned potential PET-MAD (104 atoms): 431 s on 16 vCPUs (AMD EPYC).", "a search for a fragment's poses among spectators with the learned potential PET-MAD (120 atoms): 409 s on 16 vCPUs (AMD EPYC).", "r²SCAN+rVV10 single point on a slab in our DFT code, with a search for lower electronic states, 2 runs (112 to 120 atoms): 267 to 306 s each on 16 vCPUs (AMD EPYC).", "optB88-vdW single point on a slab in our DFT code, with a search for lower electronic states, 2 runs (112 to 120 atoms): 125 to 175 s each on 16 vCPUs (Intel Xeon).", "RPBE single point on a slab in our DFT code, with a search for lower electronic states, 2 runs (112 to 120 atoms): 60 to 223 s each on 16 vCPUs (AMD EPYC, Intel Xeon).", "rev-vdW-DF2 force constants of an adsorbate by finite differences in our DFT code, 2 runs (120 atoms): 635 to 774 s each on 16 vCPUs (AMD EPYC)."]}